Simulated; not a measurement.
{"formula": "MnO2", "space_group": "P4_2/mnm", "property": "band gap", "method": {"name": "HSE06, without phonons or spin–orbit coupling", "program": "dft", "known_error": "In our tests on 44 magnetic insulators of 3d metals, HSE06 missed the measured gap, mostly an edge of absorption, by 0.7 eV on average, and was usually too wide."}, "notes": ["The remaining notes are on the crystal's structure and ground state.", "r²SCAN+U can choose the wrong magnetic order, or give one to a crystal that really has none."], "structure": {"cell": {"a": 4.387, "c": 2.879}, "sites": [["Mn", "2a", 0, 0, 0], ["O", "4f", 0.3052, 0.3052, 0]], "relaxed_in": "r²SCAN+U (U = 1.7 eV on Mn)", "starting_structure": "a calculated one from the Materials Project"}, "values": {"band_gap_eV": 1.76, "gap_type": "direct", "valence_top_at": "Γ", "conduction_bottom_at": "Γ", "least_direct_gap_eV": 1.76, "sizes_of_the_largest_moments_within_atomic_spheres_μB": {"Mn": 2.56}}, "measured": ["Measured: band gap 0.26 eV (powder).", "Measured: band gap 0.25 eV (pyrolusite).", "Measured: ordered moment 2.34 μB (for Mn).", "Measured: ordered moment 2.34 μB (rutile, for Mn, neutron scattering)."], "ground_state": {"method": "r²SCAN+U", "program": "dft", "energy_above_hull_meV_per_atom": 0, "band_gap_eV": 0.72, "magnetic_order": "antiferromagnetic"}, "notes_on_the_results": {"notes": ["The remaining notes are on the crystal's structure and ground state.", "The crystal's relaxation began in space group Pnnm with 6 atoms in the primitive cell, and ended within 0.03 Å of the higher symmetry of space group P4_2/mnm."]}, "run_times": {"this_property": ["HSE06 single point with band energies (6 atoms, 175 k-points, bands at 4 k-points, spin-polarised): 11 s on 16 vCPUs (AMD EPYC)."]}}